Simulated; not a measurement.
{"formula": "TiNb4S8", "space_group": "P6_3/mmc", "property": "surface energy and work function", "of": {"face": "(0 0 0 1)", "terminations": ["Ti, with 4 S at 1.50 Å beneath it as cut", "4 S, with 4 Nb at 1.58 Å beneath it as cut"]}, "method": {"name": "r²SCAN on a slab", "program": "dft", "known_error": "In our r²SCAN tests on four faces of Fe and Ni, work functions were 0.25 to 1.0 eV too low, and Fe's mean surface energy matched measurement; other magnets' are untested."}, "notes": ["The slab was started in the crystal's magnetic order, and no other was tried at the face.", "The surface stress is rough: in our test on one face of a metal, it went from 0.8 to 1.9 N/m with the mesh and the thickness.", "The moments are sizes, for each element's outermost atoms, however deep those lie. Each is within a sphere whose radius is about 0.4 of its atom's shortest bond, so a change in that bond at the face changes the value by that alone.", "The cut breaks 7.8 Ti–S (2.44 to 2.45 Å) and 2.6 Ti–Nb (3.08 Å) bonds per nm², for the two new faces together.", "The slab's two sides differ, so its energy and stress are their means, and any pair of numbers is in the order of the terminations.", "The slab is bare and stoichiometric. A learned potential (PET-OMat) chose its cut and starting positions, from which r²SCAN relaxed it, with its middle held. A reconstruction may have been missed, and no other thickness was tried.", "The remaining notes are on the crystal's structure and ground state.", "Without a U, r²SCAN can turn an insulating sulfide or selenide with moments into a metal, as r²SCAN did GaV₄S₈ in our tests, though most such metals had no gap in HSE06 either."], "caution": "Some of these results are doubtful; see the notes after them.", "structure": {"cell": {"a": 6.681, "c": 12.318}, "sites": [["Ti", "2a", 0, 0, 0], ["Nb", "2b", 0, 0, 0.25], ["Nb", "6h", 0.4946, 0.9892, 0.25], ["S", "4f", "1/3", "2/3", 0.1214], ["S", "12k", 0.1666, 0.3332, 0.6224]], "relaxed_in": "r²SCAN", "starting_structure": "a calculated one from the Materials Project", "slab": {"atoms": 52, "thickness_A": 12.3, "surface_cell": {"a": 6.68, "b": 11.57, "gamma": 90.0}}}, "values": {"mean_surface_energy_J_per_m2": 0.87, "work_function_eV": [2.17, 6.15], "mean_tensile_surface_stress_averaged_over_directions_N_per_m": -0.3, "outer_atoms_move_out_from_slab_middle_A": [{"Ti": -0.13}, {"S": -0.03}], "moment_within_spheres_of_topmost_atoms_μB": [{"Ti": 1.37}, {"Ti": 0.01}], "their_moment_within_spheres_in_the_crystal_μB": [{"Ti": {"least": 0, "greatest": 0.39}}, {"Ti": {"least": 0, "greatest": 0.39}}]}, "ground_state": {"method": "r²SCAN", "program": "dft", "energy_above_hull_meV_per_atom": 0, "magnetic_order": "ferromagnetic"}, "notes_on_the_results": {"notes": ["The final run leaves forces of up to 0.42 eV/Å, so the slab isn't fully relaxed.", "The final run lies 0.02 J/m² below the end of the relaxation, so it may be in another state of its spins or orbitals, in which the atoms weren't relaxed.", "Another cut of this face gives 0.8 J/m².", "The remaining notes are on the crystal's structure and ground state.", "DFT often gives a metal weak moments that the real one lacks, so this one's may not be real."]}, "run_times": {"this_property": ["The learned potential PET-OMat, first guess at the structure, which DFT may not use (52 atoms): 9 s on 4 vCPUs (AMD EPYC).", "The learned potential PET-OMat, screening and relaxations of candidate slabs, 5 runs: from 9 s (at most 96 atoms) to 6.2 min (at most 162 atoms, 6 faces) on 16 vCPUs, summing to 12 min.", "r²SCAN relaxation in a fixed cell, 5 runs (spin-polarised, cell with vacuum): from 2.2 min (52 atoms, 18 k-points, 7 steps) to 27 min (104 atoms, 9 k-points, 14 steps) on 16 vCPUs (AMD EPYC), summing to 44 min.", "r²SCAN single point, 6 runs (52 atoms, spin-polarised): from 2.9 min (270 k-points) to 13 min (260 k-points) on 16 vCPUs (AMD EPYC), summing to 31 min.", "r²SCAN single point (104 atoms, 20 k-points, spin-polarised, cell with vacuum): 12 min on 32 vCPUs (AMD EPYC).", "Together these used 29 vCPU-hours.", "These runs were for 4 cuts of its faces together."]}}